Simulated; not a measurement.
{"formula": "Li2CdO2", "space_group": "P-3m1", "property": "Bader charges", "method": {"name": "r²SCAN, with Bader's analysis of the density", "program": "our DFT code", "known_error": "In our tests on over 100 crystals, our DFT code's and VASP's mean charges of an element differed by 0.01 e in the median, and by about 0.3 e at most, in perchlorates, where our DFT code's match a calculation with all the electrons."}, "notes": ["A Bader charge is not an oxidation state: in a salt it's usually smaller, and in an alloy it also counts how the atoms share the space.", "Our own script averages the atoms' charges, and gives any maximum of the density on a bond between two like atoms of a non-metal or metalloid to those atoms.", "The remaining notes are on the crystal's structure and ground state.", "The gap in r²SCAN is typically 20 to 30% too narrow, by our tests."], "values": {"mean_charges_e": {"Li": 0.88, "Cd": 1.18, "O": -1.47}, "mean_basin_volumes_Å3": {"Li": 2.9, "Cd": 14.2, "O": 15.3}}, "structure": {"cell": {"a": 3.279, "c": 5.421}, "sites": [["Li", "2d", "1/3", "2/3", 0.3732], ["Cd", "1a", 0, 0, 0], ["O", "2d", "1/3", "2/3", 0.7381]], "relaxed_in": "r²SCAN", "starting_structure": "a calculated one, made by putting other elements into a structure from the Materials Project or the Crystallography Open Database and relaxing it with the learned potential PET-OMat"}, "ground_state": {"method": "r²SCAN", "program": "our DFT code", "energy_above_hull_meV_per_atom": 0, "magnetic_order": "none"}, "run_times": {"this_property": ["Our DFT code, r²SCAN single point with Bader charges (5 atoms, 847 k-points): 3 s on 4 vCPUs (AMD EPYC)."]}}